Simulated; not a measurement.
{"formula": "Sr2GaSbS5", "space_group": "Cmc2_1", "property": "band gap", "method": {"name": "HSE06, without phonons or spin–orbit coupling, but for the values that name the coupling", "program": "dft", "known_error": "In our tests on 150 semiconductors to which it gave 1 to 4 eV, HSE06 missed the measured gap by 0.3 eV on average, and was up to about 1 eV too narrow in ionic ones."}, "notes": ["HSE06's band edges were sought on its k-mesh, at points where the ground state's bands lie at or near their edges, and where its own levels pointed to a narrower gap. So a place that symmetry doesn't fix is usually taken from those bands, and is only rough.", "The change that spin–orbit coupling makes to the gap is from HSE06 made self-consistent with it.", "Coordinates of k are in the reciprocal axes of the conventional cell."], "structure": {"cell": {"a": 3.949, "b": 17.59, "c": 12.548}, "sites": [["Sr", "4a", 0, 0.1132, 0], ["Sr", "4a", 0, 0.1268, 0.3528], ["Ga", "4a", 0, 0.452, 0.2653], ["Sb", "4a", 0, 0.202, 0.6461], ["S", "4a", 0, 0.0153, 0.6749], ["S", "4a", 0, 0.2858, 0.0006], ["S", "4a", 0, 0.3249, 0.3078], ["S", "4a", 0, 0.3405, 0.6745], ["S", "4a", 0, 0.4917, 0.9253]], "relaxed_in": "r²SCAN", "starting_structure": "a calculated one from the Alexandria database"}, "values": {"band_gap_eV": 2.06, "gap_type": "indirect", "valence_top_at": "near k = (0.22, 0.97, 0.04)", "conduction_bottom_at": "Γ", "least_direct_gap_eV": 2.36, "least_direct_gap_at": "Γ", "band_gap_with_spin_orbit_eV": 2.04, "least_direct_gap_with_spin_orbit_eV": 2.32}, "ground_state": {"method": "r²SCAN", "program": "dft", "energy_above_hull_meV_per_atom": 31, "band_gap_eV": 1.59, "band_gap_with_spin_orbit_eV": 1.57, "magnetic_order": "none"}, "run_times": {"this_property": ["HSE06 single point with band energies, 2 runs (18 atoms): 32 s (10 k-points, bands at 2 k-points) and 64 s (24 k-points, bands at 3 k-points) on 16 vCPUs (AMD EPYC).", "HSE06+SOC single point with band energies (18 atoms, 10 k-points, bands at 2 k-points): 2.6 min on 32 vCPUs (AMD EPYC).", "Together these used 1.8 vCPU-hours."]}}